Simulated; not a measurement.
{"formula": "Ca2Pt3ZnSi4", "space_group": "P-4m2", "property": "Bader charges", "method": {"name": "r²SCAN, with Bader's analysis of the density", "program": "our DFT code", "known_error": "In our tests on over 100 crystals, our DFT code's and VASP's mean charges of an element differed by 0.01 e in the median, and by about 0.3 e at most, in perchlorates, where our DFT code's match a calculation with all the electrons."}, "notes": ["Sites are numbered by element in the order of the structure's list, and are given only where an element's atoms differ by 0.05 e or more.", "A Bader charge is not an oxidation state: in a salt it's usually smaller, and in an alloy it also counts how the atoms share the space.", "Our own script averages the atoms' charges, and gives any maximum of the density on a bond between two like atoms of a non-metal or metalloid to those atoms.", "Electrons between the atoms, as in an electride, count as an atom's unless the density has a maximum there.", "The values leave out spin–orbit coupling."], "structure": {"cell": {"a": 4.161, "c": 10.056}, "sites": [["Ca", "2g", 0, 0.5, 0.25], ["Pt", "1a", 0, 0, 0], ["Pt", "2g", 0, 0.5, 0.6236], ["Zn", "1b", 0.5, 0.5, 0], ["Si", "1c", 0.5, 0.5, 0.5], ["Si", "1d", 0, 0, 0.5], ["Si", "2g", 0, 0.5, 0.8625]], "relaxed_in": "r²SCAN", "starting_structure": "a calculated one from the Alexandria database"}, "values": {"mean_charges_e": {"Ca": 1.42, "Pt": -1.9, "Zn": 0.17, "Si": 0.68}, "charges_of_unlike_sites_e": {"Pt1": -1.42, "Pt2": -2.15, "Si1": 1.12, "Si2": 1.08, "Si3": 0.25}, "mean_basin_volumes_Å3": {"Ca": 12.9, "Pt": 26.0, "Zn": 14.4, "Si": 14.0}}, "ground_state": {"method": "r²SCAN", "program": "our DFT code", "energy_above_hull_meV_per_atom": 0, "magnetic_order": "none"}, "run_times": {"this_property": ["Our DFT code, r²SCAN single point with Bader charges (10 atoms, 486 k-points): 33 s on 4 vCPUs (AMD EPYC)."]}}